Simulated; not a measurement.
{"formula": "SrMg4Cu2", "space_group": "P4_2/mnm", "property": "orbital make-up of the electronic states", "method": {"name": "r²SCAN, with Löwdin's projections of the states", "program": "our DFT code", "known_error": "In our tests on 61 crystals, our DFT code and VASP agreed within 0.05 eV on a centre and 1 point on a share nine times in ten, but another choice of orbitals often changes a share by 10 to 60% of itself, and typically moves a centre by 0.1 eV, or by 0.3 for an early metal's d and 0.7 for a metal's p."}, "notes": ["Our DFT code projects the states on free atoms' orbitals, made orthogonal by Löwdin's method, and our own script averages over energy, so counts and shares are approximate.", "A shell's centre is the mean energy of the middle 80% of its filled states, over all its element's atoms, and its marks are the means around their 10% and 90% points. Its count includes its share of the bonds, so a formally empty shell has one too.", "Energies are from the Fermi level, and states are counted down to −12 eV. A shell may have gaps between its marks, so its centre is a mean and needn't be a level. Weight in a distant band can pull a mark far out, and the centre too.", "Densities of states are of both spins, and are converged to about 5%, except beside narrow peaks and in dips. Those at the Fermi level are averaged over about 0.1 eV, so beside a steep edge they take in its tail.", "The empty d shell of Sr is projected on for the shares, and not for the counts.", "The d shell of Sr is wide enough to take in part of the neighbours' states, so its weight at the Fermi level can be too high."], "caution": "Some of these results are doubtful; see the notes after them.", "values": {"filled_shells": {"Cu 3d": {"electrons_per_atom": 9.9, "centre_eV": -2.99, "lower_mark_eV": -3.3, "upper_mark_eV": -2.7}}, "states_at_the_fermi_level_per_eV_per_atom": 0.45, "mean_states_per_eV_per_atom_in_ranges_from_the_fermi_level": {"−1.5 to 0 eV": 0.39, "−0.3 to 0 eV": 0.4, "0 to 0.3 eV": 0.43, "0 to 1.5 eV": 0.47}, "shares_at_the_fermi_level_percent": {"Sr 4d": 27, "Cu 3d": 4, "the rest": 69}, "states_at_the_fermi_level_per_eV_per_atom_of_its_element": {"Sr 4d": 0.86, "Cu 3d": 0.056}}, "structure": {"cell": {"a": 8.415, "c": 4.343}, "sites": [["Sr", "2a", 0, 0, 0], ["Mg", "8i", 0.163, 0.5873, 0], ["Cu", "4f", 0.2782, 0.2782, 0]], "relaxed_in": "r²SCAN", "starting_structure": "a calculated one from the Alexandria database"}, "ground_state": {"method": "r²SCAN", "program": "our DFT code", "energy_above_hull_meV_per_atom": 45, "magnetic_order": "none"}, "notes_on_the_results": {"notes": ["Within 1.5 eV of the Fermi level the density of states, per eV and atom and averaged over about 0.1 eV, is highest (0.60) at +1.20 eV. Within 1.5 eV of the Fermi level it is lowest (0.31) at −1.00 eV.", "The rest of the states lies in shells that aren't named, such as most elements' outer s, or in no orbital, as between the atoms. At the Fermi level it is so large that the named shells are a poor description. Most metals' empty p shells aren't projected on, so their neighbours' counts and shares take in part of that weight."]}, "run_times": {"this_property": ["Our DFT code, r²SCAN single point with density of states, 2 runs (14 atoms, 200 k-points, 960-point k-mesh for the density of states): 19 to 23 s each on 16 vCPUs (AMD EPYC).", "Of these, the runs added for the analysis of the shells (methods run: r²SCAN) used 6.1 vCPU-minutes.", "Of these, the runs added for the analysis of the Fermi level (methods run: r²SCAN) used 5.1 vCPU-minutes.", "A calculation may also rest on runs that weren't added for it."]}}